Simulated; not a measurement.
{"formula": "Y8CAs3S3", "space_group": "R-3m", "property": "plasma frequency and Fermi velocity", "method": {"name": "r²SCAN", "program": "The DFT code and BoltzTraP2 26.3.1", "known_error": "In our tests on 28 metals, its plasma frequencies missed the measured ones by 13% in the median and were mostly too high, most of all in the magnets Fe and FeSn, at 1.7 and 2.6 times the measured."}, "notes": ["BoltzTraP2 interpolated the bands from 189 irreducible k-points. The sums over the Fermi surface are at 300 K, without spin–orbit coupling. The plasma frequency is Drude's, unscreened. All electrons are taken to have one mean free path λ, which isn't calculated. Correlations that make electrons heavier are left out."], "structure": {"cell": {"a": 7.921, "c": 19.541}, "sites": [["Y", "6c", 0, 0, 0.2504], ["Y", "18h", 0.153, 0.847, 0.0756], ["C", "3a", 0, 0, 0], ["As", "9d", 0.5, 0, 0.5], ["S", "9e", 0.5, 0, 0]], "relaxed_in": "r²SCAN", "starting_structure": "a calculated one from the Alexandria database"}, "values": {"plasma_frequency_eV": 3.13, "rms_fermi_velocity_1e5_m_per_s": 4.86, "resistivity_times_mean_free_path_1e-16_ohm_m2": 26.3, "lowest_plasma_frequency_eV": 2.93, "highest_plasma_frequency_eV": 3.22, "resistivity_times_mean_free_path_along_best_axis_1e-16_ohm_m2": 24.8, "resistivity_times_mean_free_path_along_worst_axis_1e-16_ohm_m2": 30.0}, "ground_state": {"method": "r²SCAN", "program": "dft", "energy_above_hull_meV_per_atom": 64, "magnetic_order": "none"}, "notes_on_the_results": {"notes": ["The plasma frequency is 3.22 eV in the ab plane and 2.93 along c, with a root mean square of 3.13. On their own k-mesh, these sums have 0.37 states per eV and atom at the Fermi level.", "The resistivity times λ is 24.8 × 10⁻¹⁶ Ω m² in the ab plane and 30.0 along c, with a harmonic mean of 26.3."]}, "run_times": {"this_property": ["r²SCAN single point with band energies, 5 runs (15 atoms, 5×5×5 k-mesh): from 9 s (bands at 32 k-points) to 28 s (bands at 320 k-points) on 16 vCPUs (AMD EPYC), summing to 91 s.", "BoltzTraP2, band interpolation and Boltzmann transport, 3 runs (15 atoms, 5 bands): from 2 s (32 irreducible k-points) to 4 s (189 irreducible k-points) on 4 vCPUs (AMD EPYC), summing to 9 s.", "Together these used 25 vCPU-minutes."]}}